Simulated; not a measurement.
{"formula": "SrPt2S4", "space_group": "P2_1/m", "property": "band gap under pressure", "method": {"name": "r²SCAN, from cells of slightly less and more volume with the shape and atoms relaxed, at 0 K", "program": "dft", "known_error": "In our tests of r²SCAN on nine mostly stiff crystals without moments, the gap's dE/d ln V was on average 1.0 eV from the measured one and its dE/dP 7 meV per GPa, though a soft crystal's error per GPa can be many times that."}, "notes": ["The slopes leave out spin–orbit coupling, which can change them.", "The remaining notes are on the crystal's structure and ground state.", "The gap in r²SCAN is typically 20 to 30% too narrow, by our tests."], "caution": "Some of these results are doubtful; see the notes after them.", "structure": {"cell": {"a": 6.748, "b": 6.879, "c": 6.829, "beta": 107.94}, "sites": [["Sr", "2e", 0.294, 0.25, 0.5018], ["Pt", "2a", 0, 0, 0], ["Pt", "2e", 0.5105, 0.25, 0.0013], ["S", "2e", 0.0232, 0.25, 0.7789], ["S", "2e", 0.7966, 0.25, 0.4902], ["S", "4f", 0.3602, 0.0075, 0.1449]], "relaxed_in": "r²SCAN", "starting_structure": "a guess, made by putting other elements into a known structure and scaling its cell"}, "values": {"gap_slope_with_pressure_meV_per_GPa": -17.8, "gap_slope_with_log_volume_eV": 0.99, "least_direct_gap_slope_with_log_volume_eV": 1.64, "hydrostatic_bulk_modulus_GPa": 55.4}, "ground_state": {"method": "r²SCAN", "program": "dft", "energy_above_hull_meV_per_atom": 80, "band_gap_eV": 1.33, "band_gap_with_spin_orbit_eV": 1.34, "magnetic_order": "none"}, "notes_on_the_results": {"notes": ["With 2% less and more volume (steps of 0.02 in ln V), and the shape and atoms relaxed, the pressure changes by +1.17 and −1.05 GPa, which is a bulk modulus of 55.4 GPa. Each 1% of volume changes a by 0.28%, b by 0.24% and c by 0.39%, and the angles too.", "The r²SCAN gap changes by −18 meV when squeezed and by +22 meV when stretched, so dE/d ln V is 0.99 eV and dE/dP is −17.8 meV per GPa.", "The least direct gap changes by −31 meV when squeezed and by +34 meV when stretched, so its dE/d ln V is 1.64 eV and its dE/dP is −29.5 meV per GPa.", "A slope of under 1 eV in the volume is within the method's error, so even its sign is unsure."]}, "run_times": {"this_property": ["r²SCAN relaxation in a fixed cell, 7 runs (14 atoms, 150 k-points): from 9 s (1 step) to 30 s (6 steps) on 16 vCPUs (AMD EPYC), summing to 2.3 min.", "r²SCAN single point with band energies, 3 runs (14 atoms, 36 k-points, bands at 62 k-points): 8 to 10 s each on 16 vCPUs (AMD EPYC), summing to 27 s.", "Together these used 44 vCPU-minutes."]}}